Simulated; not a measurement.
{"formula": "TaRu", "space_group": "Pm-3m", "property": "magnetic moments under pressure", "method": {"name": "r²SCAN, from cells of slightly less and more volume with the shape and atoms relaxed, at 0 K", "program": "dft", "known_error": "In our tests of r²SCAN on three strongly magnetic metals, the net moment's fall with pressure was within 12% of the measured one in two of them, but three times too small in YFe₂, and in 29 crystals whose d ln m/d ln V was 1 or more, another meta-GGA found no magnetic order in half, and typically differed by a factor of two in the rest."}, "notes": ["The values leave out spin–orbit coupling.", "The remaining notes are on the crystal's structure and ground state.", "A real form can lie above another if it is made at high pressure or temperature. DFT can also misrank two forms, as r²SCAN puts rutile above anatase, and hcp Co above bcc.", "The magnetic orders were compared without spin–orbit coupling, which is strong on Ru, and can change which is lowest.", "r²SCAN can give a metal moments that are too large, or that the real one lacks, and can choose the wrong order."], "caution": "Some of these results are doubtful; see the notes after them.", "structure": {"cell": {"a": 3.16}, "sites": [["Ta", "1a", 0, 0, 0], ["Ru", "1b", 0.5, 0.5, 0.5]], "relaxed_in": "r²SCAN", "starting_structure": "a calculated one from the Materials Project"}, "values": {"log_moment_slope_with_log_volume": 3.09, "hydrostatic_bulk_modulus_GPa": 258}, "ground_state": {"method": "r²SCAN", "program": "dft", "energy_above_hull_meV_per_atom": 98, "magnetic_order": "ferromagnetic"}, "notes_on_the_results": {"notes": ["With 2% less and more volume (steps of 0.02 in ln V), and the shape and atoms relaxed, in the same magnetic order, the pressure changes by +5.38 and −4.92 GPa, which is a bulk modulus of 258 GPa.", "The integral of the spin density's size, which is 0.31 μB per atom, changes by −5.95% when squeezed and by +6.42% when stretched, so d ln m/d ln V is 3.09. The net moment changes by −0.031 and +0.034 μB per formula unit.", "In this method a strain lowers the structure's energy, so it is mechanically unstable, and these results are for it with its symmetry kept.", "The remaining notes are on the crystal's structure and ground state.", "The crystal lies 98 meV per atom above another structure of this formula, one from our own calculations in space group P2/m."]}, "run_times": {"this_property": ["r²SCAN relaxation in a fixed cell, 3 runs (2 atoms, 6,912 k-points, spin-polarised, 1 step): 8 s each on 4 vCPUs (AMD EPYC), summing to 24 s."]}}